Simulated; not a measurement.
{"formula": "C30H12F6N2O2S4", "space_group": "P-1", "property": "effective masses", "method": {"name": "r²SCAN+rVV10 without spin–orbit coupling or phonons, as the bare bands' conductivity masses, averaged over each edge's carriers at 300 K", "program": "The DFT code and BoltzTraP2 26.3.1"}, "notes": ["A carrier's mass is the harmonic mean over directions.", "The distance to the next band is the least at one k-point, among the states within 0.1 eV of the edge.", "A density-of-states mass gives the effective density of states at 300 K, and can lie under the conductivity mass where a band isn't parabolic.", "Values are capped at 50 mₑ. A heavier mass is only rough, and the interpolation's noise can make it far too light.", "Coordinates of k are in the reciprocal axes of the conventional cell."], "caution": "The crystal's structure or ground state is in some doubt; see the notes after the results.", "values": {"electron_mass_mₑ": 7.3, "electron_masses_by_direction_mₑ": {"at 5° from a": 2.8, "at 12° from the normal to the ac plane": 22, "normal to the ab plane": "over 50"}, "electron_density_of_states_mass_mₑ": 6.2, "effective_density_of_conduction_states_at_300_K_per_cm3": 3.9e+20, "conduction_bottom_at": "zone-boundary point k = (0.5, 0.5, 0)", "distance_to_the_next_conduction_band_eV": 0.95, "hole_mass_mₑ": 14, "hole_masses_by_direction_mₑ": {"at 18° from a": 6.2, "at 22° from [1−1−1]": 35, "at 22° from [01−1]": 45}, "hole_density_of_states_mass_mₑ": 12, "effective_density_of_valence_states_at_300_K_per_cm3": 1.1e+21, "valence_top_at": "near k = (−0.24, 0.13, 0.01)", "distance_to_the_next_valence_band_eV": 0.11}, "structure": {"cell": {"a": 6.393, "b": 7.623, "c": 14.298, "alpha": 77.82, "beta": 81.25, "gamma": 65.77}, "sites": [["C", "2i", 0.0354, 0.1422, 0.2348], ["C", "2i", 0.0423, 0.2917, 0.54], ["C", "2i", 0.0415, 0.3228, 0.191], ["C", "2i", 0.0901, 0.5711, 0.8873], ["C", "2i", 0.0946, 0.9329, 0.8006], ["C", "2i", 0.1308, 0.589, 0.5302], ["C", "2i", 0.1675, 0.3949, 0.5647], ["C", "2i", 0.1812, 0.4044, 0.2237], ["C", "2i", 0.2183, 0.829, 0.8806], ["C", "2i", 0.2168, 0.648, 0.9236], ["C", "2i", 0.2654, 0.6548, 0.5712], ["C", "2i", 0.3333, 0.6152, 0.2266], ["C", "2i", 0.3439, 0.9172, 0.9234], ["C", "2i", 0.4047, 0.51, 0.6377], ["C", "2i", 0.4396, 0.4796, 0.3036], ["H", "2i", 0.0895, 0.4295, 0.9196], ["H", "2i", 0.0996, 0.072, 0.7663], ["H", "2i", 0.13, 0.0601, 0.2974], ["H", "2i", 0.2537, 0.8038, 0.5558], ["H", "2i", 0.3107, 0.5688, 0.9864], ["H", "2i", 0.3612, 0.7483, 0.1993], ["O", "2i", 0.0752, 0.1213, 0.5742], ["N", "2i", 0.1909, 0.5732, 0.1833], ["S", "2i", 0.3557, 0.2864, 0.3192], ["S", "2i", 0.3703, 0.2928, 0.6473], ["F", "2i", 0.2046, 0.0398, 0.983], ["F", "2i", 0.4383, 0.0222, 0.8558], ["F", "2i", 0.4841, 0.2188, 0.025]], "relaxed_in": "r²SCAN+rVV10", "starting_structure": "a measured one from the Crystallography Open Database"}, "ground_state": {"method": "r²SCAN+rVV10", "program": "dft", "energy_above_hull_meV_per_atom": 289, "magnetic_order": "none"}, "notes_on_the_results": {"notes": ["Electrons, whose edge lies at the zone-boundary point k = (0.5, 0.5, 0): 2.81 mₑ at 5° from a, 21.7 at 12° from the normal to the ac plane and 140 normal to the ab plane, with a harmonic mean of 7.35. Their density-of-states mass, with all bands and valleys, is 6.24 mₑ. At the edge's own wavevector, the next band lies 1.08 eV higher. Among the states within 0.1 eV of the edge, that vertical distance falls to about 0.95 eV.", "The remaining notes are on the crystal's structure and ground state.", "In our tests on crystals of molecules, so narrow a gap in r²SCAN+rVV10 was typically 25 to 40% narrower than HSE06's, which may itself be too narrow."], "on_the_method": {"known_error": "We have no test on crystals of molecules or on bands as narrow as its electrons' and holes', whose masses depend strongly on the functional, and whose real carriers often hop as small polarons."}}, "run_times": {"this_property": ["r²SCAN+rVV10 single point with band energies, 6 runs (56 atoms, 18 k-points): from 11 s (bands at 35 k-points) to 69 s (bands at 320 k-points) on 16 vCPUs, summing to 3.5 min.", "BoltzTraP2, band interpolation and Boltzmann transport (56 atoms, 3 bands, 351 irreducible k-points): 4 s on 4 vCPUs (Intel Xeon).", "Together these used 56 vCPU-minutes."]}}